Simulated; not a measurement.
{"formula": "BiCdS2Br", "space_group": "C2/m", "property": "point defect", "of": {"defect": "Br on S's site", "site": ["S", "4i", 0.0812, 0, 0.7564]}, "method": {"name": "DD-RSH-CAM supercell at one k-point, with the atoms held where r²SCAN left them after a search in PBEsol, and corrected for its size", "program": "VASP 6.6.1, with our DFT code for the band gap and the permittivities, and pydefect 0.10.1 for the correction"}, "notes": ["Charges from +1 to −1 were calculated, in a supercell of 50 atoms whose images lie 9.7 Å apart. There, at one mean-value k-point, away from Γ, VASP relaxed twelve defect structures with PBEsol, and then, with r²SCAN, the best at each charge that the defect held. A relaxation stops, often at its first step in the second functional, once it is predicted to gain under 4 meV more in the first or 8 meV in the second, and that gain is counted. One that runs out of steps may have up to 50 meV left. The size correction (after Kumagai and Oba) uses a static permittivity of 15 to 53 by axis. Of two sites it is on the one that is lowest at a charge of +1, by 0.03 eV in PBEsol. Its other charges were started only there, and on another site its levels may differ.", "Only the nearest neighbours are listed, so longer bonds may be left out.", "The remaining notes are on the crystal's structure and ground state.", "Without spin–orbit coupling, the gap in r²SCAN of a compound of Pb, Bi or Po can be far wider than the real one, as it is in PbTe and Bi₂Te₃.", "With spin–orbit coupling a gap in r²SCAN is usually too narrow, so it needn't be nearer the real one than the gap without."], "values": {"host_band_gap_eV": 2.87, "stable_charges": [1, -1], "transition_levels": [{"charges": "+1/-1", "above_valence_band_eV": 2.57, "below_conduction_band_eV": 0.29}]}, "structure": {"cell": {"a": 13.073, "b": 4.03, "c": 9.656, "beta": 91.58}, "sites": [["Bi", "4i", 0.283, 0, 0.1941], ["Cd", "2a", 0, 0, 0], ["Cd", "2c", 0, 0, 0.5], ["S", "4i", 0.0812, 0, 0.7564], ["S", "4i", 0.3563, 0, 0.9464], ["Br", "4i", 0.3625, 0, 0.57]], "relaxed_in": "r²SCAN", "starting_structure": "a measured one from the Crystallography Open Database"}, "ground_state": {"method": "r²SCAN", "program": "our DFT code", "energy_above_hull_meV_per_atom": 0, "magnetic_order": "none"}, "notes_on_the_results": {"notes": ["VASP then ran DD-RSH-CAM on two of the defect's structures and on the perfect cell, with the atoms held. Those are the states that were stable in r²SCAN or might become so, and the hybrid hasn't tested any other charge. The valence-band top is the perfect cell's highest level, moved by r²SCAN's step from its k-point to the true top, and the gap of 2.9 eV is DD-RSH-CAM's by our DFT code. These values leave out spin–orbit coupling, which narrows the ground state's gap by 0.43 eV. DD-RSH-CAM's share of exact exchange falls from 100% at short range to 14% at long range, which is the inverse of the crystal's electronic permittivity, and is half way between at 0.4 Å.", "As the Fermi level rises through the gap, the defect's charge goes from +1 to −1. (+1/−1) lies 2.57 eV above the valence-band top and 0.29 eV below the conduction-band bottom. It takes more than one electron at once (negative U), and there the charge 0 lies 0.28 eV higher by a hydrogen-like estimate.", "Counting from the valence-band top, the study from r²SCAN's energies, in HSE06's gap of 2.6 eV, has (+1/−1) at 2.39 eV. That puts (+1/−1) 0.19 eV below HSE06's conduction-band bottom.", "At a charge of +1, it has 2 Cd at 2.77 Å and 2 Bi at 3.06 Å, where S had 2 Cd at 2.61 to 2.67 Å and 2 Bi at 2.72 Å. At a charge of −1, it has 2 Cd at 2.63 to 2.73 Å, where S had 2 Cd at 2.61 to 2.67 Å and 2 Bi at 2.72 Å (of which 2 Bi are now 3.28 to 3.56 Å away), and lies 1.1 Å off the site.", "At a charge of −1 the extra electrons spread widely from each of the search's usual starting structures that settled in PBEsol, whose conduction band lies too low. So four distorted starting structures were relaxed again at a k-point where that band lies 0.29 eV higher. The lowest structure that kept those electrons localised was relaxed in r²SCAN at the usual k-point, and kept them there too."], "on_the_method": {"known_error": "This sort of defect wasn't checked systematically, but donors' levels deeper than 0.1 eV were 0.4 eV from measured ones on average, and anion vacancies' 0.2 eV."}}, "run_times": {"this_property": ["Our DFT code, r²SCAN DFPT permittivity and Born charges with their ground state (10 atoms, 60 k-points, further k-points of its own for the field's response): 37 s on 16 vCPUs (AMD EPYC).", "Our DFT code, RPA@r²SCAN dielectric matrix at one q-point with its ground state (10 atoms, 3 k-points, 1,061 empty bands, 150 eV screening cutoff): 30 s on 16 vCPUs (Intel Xeon).", "Our DFT code, DD-RSH-CAM single point (10 atoms, 48 k-points): 93 s on 16 vCPUs (Intel Xeon).", "Our DFT code, DD-RSH-CAM's screened stand-in single point with band energies (10 atoms, 48 k-points, bands at 1 k-point): 1.7 min on 16 vCPUs (Intel Xeon).", "Our DFT code, r²SCAN single point, 2 runs (10 atoms): 8 s (40 k-points) and 15 s (162 k-points) on 4 vCPUs (AMD EPYC).", "Our DFT code, HSE06 single point with band energies (10 atoms, 48 k-points, bands at 1 k-point): 42 s on 16 vCPUs (AMD EPYC).", "Our DFT code, r²SCAN single point with band energies (10 atoms, 96 k-points, bands at 4 k-points): 19 s on 4 vCPUs (Intel Xeon).", "Our DFT code, r²SCAN DFPT Γ-point phonons, permittivity and Born charges with their ground state (10 atoms, 60 k-points, further k-points of its own for the field's response): 53 s on 16 vCPUs (AMD EPYC).", "pydefect, finite-size charge corrections, 17 runs: 2 to 4 s each on 4 vCPUs, summing to 46 s.", "Its runs, timed or not, include those on the perfect crystal, and the semilocal search for the defect's structures."]}}